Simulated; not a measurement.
{"formula": "GeSe2", "space_group": "Ibam", "property": "phonon spectrum", "method": {"name": "harmonic phonons by finite displacements in r²SCAN+rVV10", "program": "The DFT code for the forces and phonopy 4.13 for the interpolation, with our own scripts for the force constants and sums", "known_error": "In our tests of r²SCAN on insulators without moments, the highest optical frequency at Γ, without any longitudinal shift, was typically 1.3% from the measured one (91 crystals) and the entropy at 298 K 1.2% (62), with nine in ten within about 6 and 4%, but one soft polar mode was 30% too low."}, "notes": ["The force constants are from frozen waves at 5 distinct wavevectors, on a superlattice that is at least 12 Å across.", "The LO–TO splitting is from Born charges and ε∞ found by perturbation theory with r²SCAN.", "The sums over the modes are given whether or not the crystal survives to each temperature, and leave out anharmonicity and thermal expansion.", "An instability between the calculated wavevectors could be missed, as could a weak one to a uniform strain.", "The Debye temperature is that of a Debye spectrum with the same mean frequency, and can lie far from the usual one, which rests on the sound waves.", "A negative frequency is an imaginary one.", "Wavevectors q are in the reciprocal axes of the conventional cell. After ≡ comes the shortest equivalent one.", "The remaining notes are on the crystal's structure and ground state.", "The gap in r²SCAN+rVV10 is typically 20 to 30% too narrow, by our tests."], "caution": "Some of these results are doubtful; see the notes after them.", "structure": {"cell": {"a": 6.254, "b": 9.082, "c": 6.135}, "sites": [["Ge", "4a", 0, 0, 0.25], ["Se", "8j", 0.2165, 0.1319, 0]], "relaxed_in": "r²SCAN+rVV10", "starting_structure": "a calculated one from the Alexandria database"}, "values": {"has_imaginary_modes": null, "highest_frequency_cm-1": 335, "optical_frequencies_at_gamma_cm-1": [53, 81, 81, 86, 93, 101, 175, 187, 221, 228, 239, 243, 296, 307, 329], "frequencies_at_zone_boundary_cm-1": {"q = (1/2, 1/2, 0)": [8, 21, 42, 50, 76, 81, 84, 90, 100, 178, 186, 224, 227, 239, 243, 300, 316, 330], "q = (0, 0, 1) ≡ (0, 1, 0)": [19, 43, 48, 51, 79, 81, 81, 90, 91, 181, 186, 226, 227, 240, 243, 302, 319, 335], "q = (0, 1/2, 1/2)": [32, 32, 54, 54, 73, 73, 108, 108, 116, 116, 209, 209, 236, 236, 302, 302, 311, 311], "q = (1/2, 0, 1/2)": [40, 40, 57, 57, 68, 68, 108, 108, 116, 116, 209, 209, 236, 236, 306, 306, 307, 307]}, "dispersion_cm-1": {"(ζ, 0, 0)": {"ζ = 0": [0, 0, 0, 53, 81, 81, 86, 95, 101, 175, 187, 221, 228, 239, 243, 296, 315, 329], "ζ = 1/4*": [10, 22, 24, 48, 78, 81, 85, 95, 100, 176, 187, 222, 228, 239, 244, 297, 316, 329], "ζ = 1/2*": [17, 34, 37, 44, 77, 81, 83, 93, 97, 178, 187, 224, 227, 239, 244, 299, 317, 330], "ζ = 3/4*": [19, 36, 45, 49, 80, 80, 81, 91, 93, 180, 187, 226, 227, 239, 243, 301, 318, 333], "ζ = 1": [19, 43, 48, 51, 79, 81, 81, 90, 91, 181, 186, 226, 227, 240, 243, 302, 319, 335]}, "(0, ζ, 0)": {"ζ = 0": [0, 0, 0, 53, 81, 81, 86, 93, 103, 175, 187, 221, 228, 239, 243, 305, 307, 329], "ζ = 1/4*": [-9, 15, 16, 53, 81, 81, 85, 93, 102, 176, 186, 222, 228, 239, 244, 305, 309, 330], "ζ = 1/2*": [-9, 29, 30, 52, 81, 82, 84, 92, 98, 178, 186, 224, 227, 238, 244, 304, 313, 332], "ζ = 3/4*": [14, 39, 42, 52, 80, 81, 82, 91, 94, 180, 186, 226, 227, 239, 244, 302, 317, 334], "ζ = 1": [19, 43, 48, 51, 79, 81, 81, 90, 91, 181, 186, 226, 227, 240, 243, 302, 319, 335]}, "(0, 0, ζ)": {"ζ = 0": [0, 0, 0, 53, 81, 81, 86, 93, 101, 175, 187, 221, 228, 239, 296, 299, 307, 329], "ζ = 1/4*": [10, 13, 58, 65, 70, 73, 78, 102, 105, 151, 200, 219, 230, 239, 299, 304, 305, 323], "ζ = 1/2*": [21, 29, 58, 65, 67, 69, 107, 108, 112, 120, 209, 211, 235, 236, 300, 304, 306, 317], "ζ = 3/4*": [45, 49, 52, 60, 62, 64, 78, 103, 103, 159, 200, 217, 230, 238, 271, 300, 314, 330], "ζ = 1": [19, 43, 48, 51, 79, 81, 81, 90, 91, 181, 186, 226, 227, 240, 243, 302, 319, 335]}}, "density_of_states": {"bin_width_cm-1": 20, "percent_of_modes": [2, 8, 10, 15, 6, 9, 1, 2, 2, 3, 7, 13, 2, 1, 2, 13, 4]}, "mean_frequency_cm-1": 159, "mean_frequency_by_element_cm-1": {"Ge": 202, "Se": 137}, "debye_temperature_of_the_mean_frequency_K": 304, "widest_gap_cm-1": 0, "zero_point_energy_meV_per_atom": 29.5, "vibrational_free_energy_meV_per_atom": {"50 K": 28, "100 K": 21, "200 K": -3, "298 K": -39, "600 K": -191, "1000 K": -451}, "vibrational_entropy_J_per_K_mol_atoms": {"50 K": 7.8, "100 K": 16.8, "200 K": 30.1, "298 K": 39.2, "600 K": 56.0, "1000 K": 68.6}, "isochoric_heat_capacity_J_per_K_mol_atoms": {"50 K": 9.9, "100 K": 16.3, "200 K": 21.7, "298 K": 23.4, "600 K": 24.5, "1000 K": 24.8}, "isochoric_specific_heat_at_298_K_J_per_g_K": 0.304, "mean_on_site_force_constant_N_per_m": {"Ge": 224, "Se": 125}, "rms_displacement_along_one_axis_at_298_K_Å": null, "rms_displacement_along_one_axis_at_0_K_Å": null, "rms_displacement_by_axis_at_298_K_Å": null}, "measured": ["Measured on GeSe2 (phase not stated): heat capacity 71.7 J/(mol K) (298.15 K, adiabatic calorimetry).", "Measured on GeSe2 (phase not stated): heat capacity 17.007 cal/(mol K) (298 K).", "Measured on GeSe2 (phase not stated): standard entropy 112.6 J/(mol K) (298.15 K).", "Measured on GeSe2 (phase not stated): standard entropy 112.5 J/(mol K) (298 K)."], "ground_state": {"method": "r²SCAN+rVV10", "program": "dft", "energy_above_hull_meV_per_atom": 40, "magnetic_order": "none"}, "notes_on_the_results": {"notes": ["No mode is imaginary at the wavevectors that were calculated. Between them the interpolation dips to 10i cm⁻¹ in a few modes, which is probably its own error. Calculated directly at q = (0, 2/5, 0), where it gave 10i, the lowest mode is 11 cm⁻¹.", "The mode of 8 cm⁻¹ at q = (1/2, 1/2, 0) is within the calculation's noise of zero, and so might be imaginary.", "The optical frequencies at Γ are without the shift of the longitudinal modes, which takes none above the highest.", "The zone's boundary is listed only where a wave doubles the cell. The softest mode there has 69% of its kinetic energy on Se and 31% on Ge, and moves the atoms mostly along c.", "The spectrum has no gap wider than 6 cm⁻¹.", "The displacements are unsettled and may be far off, and the sums at 50 to 200 K are less sure than the rest, since they rest on the longest waves, which the interpolation makes too soft.", "The dispersion's lines are in the reciprocal axes of the conventional cell, and run from Γ up to the wave that doubles the primitive cell. A point with * is interpolated, which is least sure for the lowest branches, and can make a real mode imaginary. At ζ = 0 the longitudinal modes have their shift for that direction. Here the interpolation may well make the lowest modes too soft.", "The remaining notes are on the crystal's structure and ground state.", "The crystal lies 40 meV per atom above another structure of this formula, one from the Materials Project in space group I-42d, whose strongest bonds, judged by their lengths, form a three-dimensional network."]}, "run_times": {"this_property": ["r²SCAN+rVV10 single point, 8 runs (6 atoms): from 11 s to 23 s (both of those: 128 k-points) on 4 vCPUs (AMD EPYC), summing to 2.4 min.", "r²SCAN+rVV10 single point, 22 runs: from 12 s (12 atoms, 64 k-points) to 44 s (30 atoms, 25 k-points) on 16 vCPUs, summing to 6.4 min.", "r²SCAN DFPT permittivity and Born charges with their ground state (6 atoms, 5×5×5 k-mesh, further k-points of its own for the field's response): 16 s on 16 vCPUs (AMD EPYC).", "phonopy, phonon spectrum and thermal properties from given force constants (6 atoms): 2 s on 4 vCPUs (Intel Xeon).", "phonopy, phonon density of states from given force constants (6 atoms): 2 s on 4 vCPUs (Intel Xeon).", "phonopy, phonon dispersion from given force constants (6 atoms): 1 s on 4 vCPUs (Intel Xeon).", "Together these used 2.0 vCPU-hours."]}}